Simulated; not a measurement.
{"formula": "Fe", "space_group": "Cmcm", "property": "plasma frequency and Fermi velocity", "method": {"name": "r²SCAN", "program": "The DFT code and BoltzTraP2 26.3.1", "known_error": "In our tests on 28 metals, its plasma frequencies missed the measured ones by 13% in the median and were mostly too high, most of all in the magnets Fe and FeSn, at 1.7 and 2.6 times the measured."}, "notes": ["BoltzTraP2 interpolated the bands from 1328 irreducible k-points. The sums over the Fermi surface are at 300 K, without spin–orbit coupling. The plasma frequency is Drude's, unscreened. All electrons are taken to have one mean free path λ, which isn't calculated. Correlations that make electrons heavier are left out.", "These are the figures of the magnetic order that is given, and can change much with that order.", "The remaining notes are on the crystal's structure and ground state.", "r²SCAN can give a metal moments that are too large, or that the real one lacks, and can choose the wrong order."], "caution": "The crystal's structure or ground state is in some doubt; see the notes after the results.", "structure": {"cell": {"a": 2.414, "b": 4.714, "c": 4.271}, "sites": [["Fe", "4c", 0, 0.1359, 0.25]], "relaxed_in": "r²SCAN", "starting_structure": "a calculated one from the Materials Project"}, "values": {"plasma_frequency_eV": 7.18, "rms_fermi_velocity_1e5_m_per_s": 5.64, "resistivity_times_mean_free_path_1e-16_ohm_m2": 6.65, "lowest_plasma_frequency_eV": 7.02, "highest_plasma_frequency_eV": 7.31, "resistivity_times_mean_free_path_along_best_axis_1e-16_ohm_m2": 6.52, "resistivity_times_mean_free_path_along_worst_axis_1e-16_ohm_m2": 6.91, "spin_polarisation_of_current_percent": 45}, "measured": ["Measured on Fe (Im-3m): plasma energy 3.94 eV (from infrared Drude fit, optical).", "Measured on Fe (Im-3m): plasma energy 4.09 eV (Drude fit by eye to infrared optical constants).", "Measured on Fe (Im-3m): plasma energy 4.1 eV."], "ground_state": {"method": "r²SCAN", "program": "dft", "energy_above_hull_meV_per_atom": 115, "magnetic_order": "ferromagnetic"}, "notes_on_the_results": {"notes": ["The plasma frequency is 7.31 eV along a, 7.21 along c and 7.02 along b, with a root mean square of 7.18.", "The resistivity times λ is 6.52 × 10⁻¹⁶ Ω m² along a, 6.54 along c and 6.91 along b, with a harmonic mean of 6.65.", "The mean plasma frequency is 6.11 eV for the majority spin and 3.77 eV for the minority spin, which add in squares. In these sums the two spins have 0.13 and 0.62 states per eV and atom, with root-mean-square velocities of 11.4 and 3.26 × 10⁵ m/s. With one relaxation time, the current's spin polarisation is 45%, in favour of the majority spin.", "The remaining notes are on the crystal's structure and ground state.", "Another structure of this formula, a measured one (COD 9006587) in space group Im-3m, lies 115 meV per atom below the crystal."]}, "run_times": {"this_property": ["r²SCAN single point with band energies, 2 runs (2 atoms, 8,640 k-points, spin-polarised): 29 s (bands at 480 k-points) and 40 s (bands at 320 k-points) on 4 vCPUs.", "r²SCAN single point with band energies (2 atoms, 8,640 k-points, bands at 1,328 k-points, spin-polarised): 15 s on 16 vCPUs (Intel Xeon).", "BoltzTraP2, band interpolation and Boltzmann transport, 2 runs (2 atoms, 7 bands): 14 s (480 irreducible k-points) and 30 s (1,328 irreducible k-points) on 4 vCPUs.", "Together these used 12 vCPU-minutes."]}}